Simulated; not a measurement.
{"formula": "YbPd2Ge2", "space_group": "I4/mmm", "property": "surface energy and work function", "of": {"face": "(1 0 1)", "terminations": ["Yb, with Pd at 0.98 Å beneath it as cut", "Pd, with Ge at 0.51 Å beneath it as cut"]}, "method": {"name": "r²SCAN on a slab", "program": "dft", "known_error": "In our r²SCAN tests, work functions were 0.2 eV too low on average and up to 0.7 (37 faces of 16 crystals), and five elements' mean surface energies within 21% of measurement; compounds' are untested."}, "notes": ["The surface stress is rough: in our test on one face of a metal, it went from 0.8 to 1.9 N/m with the mesh and the thickness.", "The cut breaks 17.1 Yb–Ge (3.24 Å), 17.1 Yb–Pd (3.31 Å), 8.5 Pd–Ge (2.50 Å) and 8.5 Pd–Pd (3.00 Å) bonds per nm², for the two new faces together.", "The slab's two sides differ, so its energy and stress are their means, and any pair of numbers is in the order of the terminations.", "The slab is bare and stoichiometric. A learned potential (PET-OMat) chose its cut and starting positions, from which r²SCAN relaxed it, with its middle held. A reconstruction may have been missed, and no other thickness was tried.", "The values leave out spin–orbit coupling.", "The remaining notes are on the crystal's structure and ground state.", "r²SCAN binds trivalent Yb too weakly, by about 0.6 eV for each Yb atom beyond its usual error, and divalent YbCl₂ by 0.4, in our tests against measurement. It also puts Yb's filled 4f levels too high, which narrows the gap of a compound of divalent Yb or closes it."], "caution": "The crystal's structure or ground state is in some doubt; see the notes after the results.", "values": {"mean_surface_energy_J_per_m2": 1.18, "work_function_eV": [2.69, 4.78], "mean_tensile_surface_stress_averaged_over_directions_N_per_m": 0.6, "outer_atoms_move_out_from_slab_middle_A": [{"Yb": -0.37}, {"Pd": -0.35}]}, "structure": {"cell": {"a": 4.245, "c": 10.173}, "sites": [["Yb", "2a", 0, 0, 0], ["Pd", "4d", 0, 0.5, 0.25], ["Ge", "4e", 0, 0, 0.3796]], "relaxed_in": "r²SCAN", "starting_structure": "a calculated one from the Materials Project", "slab": {"atoms": 20, "thickness_A": 15.7, "surface_cell": {"a": 4.24, "b": 5.91, "gamma": 111.1}}}, "ground_state": {"method": "r²SCAN", "program": "dft", "energy_above_hull_meV_per_atom": 0, "magnetic_order": "none"}, "notes_on_the_results": {"notes": ["Another cut of this face gives 1.17 J/m².", "The remaining notes are on the crystal's structure and ground state.", "Spin–orbit coupling takes the ground state's density of states at the Fermi level from 0.83 to 1.36 per eV per atom. So large a change may come from a sharp peak, and is then unreliable."]}, "run_times": {"this_property": ["The learned potential PET-OMat, first guess at the structure, which DFT may not use (5 atoms): 9 s on 4 vCPUs (AMD EPYC).", "The learned potential PET-OMat, screening and relaxations of candidate slabs, 3 runs (at most 112 atoms): from 38 s (1 face) to 3.4 min (13 faces) on 16 vCPUs (AMD EPYC), summing to 4.8 min.", "r²SCAN relaxation in a fixed cell, 5 runs (cell with vacuum, 5 steps): from 20 s (15 atoms, 81 k-points) to 88 s (40 atoms, 36 k-points) on 16 vCPUs (AMD EPYC), summing to 4.8 min.", "r²SCAN single point, 6 runs: from 21 s (10 atoms, 1,053 k-points) to 94 s (30 atoms, 91 k-points, cell with vacuum) on 16 vCPUs (AMD EPYC), summing to 5.2 min.", "r²SCAN single point, 4 runs: from 21 s (5 atoms, 13×13×13 k-mesh) to 84 s (5 atoms, 2,275 k-points) on 4 vCPUs (AMD EPYC), summing to 3.6 min.", "Together these used 4.2 vCPU-hours.", "These runs were for 5 cuts of its faces together."]}}